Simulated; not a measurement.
{"formula": "Ag2ZnSiSe4", "space_group": "I-4", "property": "point defect", "of": {"defect": "Zn on Si's site"}, "method": {"name": "r²SCAN supercell at one k-point, searched from several starting structures in PBEsol, corrected for its size, and set against HSE06's band edges", "program": "VASP 6.6.1, with our DFT code for the band edges and the permittivity, and pydefect 0.10.1 for the correction", "known_error": "This sort of defect wasn't checked systematically, but donors' levels deeper than 0.1 eV were 0.4 eV from measured ones on average, and anion vacancies' 0.6 eV; formation energies were 0.5 eV off for Schottky and Frenkel pairs, nearly all in halides, and a like calculation of neutral oxygen vacancies was 0.8 eV off."}, "notes": ["Charges from +4 to −2 were calculated, in a supercell of 48 atoms whose images lie 10.9 Å apart. There, at one mean-value k-point, away from Γ, VASP relaxed 19 defect structures with PBEsol, and then, with r²SCAN, the best at each charge that the defect held. A relaxation stops, often at its first step in the second functional, once it is predicted to gain under 4 meV more in the first or 8 meV in the second, and that gain is counted. One that runs out of steps may have up to 50 meV left. The size correction (after Kumagai and Oba) uses a static permittivity of 9.5 to 10.0 by axis.", "The remaining notes are on the crystal's structure and ground state.", "r²SCAN puts Cu's and Ag's filled d levels too high, so such a compound's gap is typically 0.6 to 1.1 eV too narrow, and can close."], "caution": "Some of these results are doubtful; see the notes after them.", "structure": {"cell": {"a": 5.981, "c": 10.79}, "sites": [["Ag", "2a", 0, 0, 0], ["Ag", "2c", 0, 0.5, 0.25], ["Zn", "2b", 0, 0, 0.5], ["Si", "2d", 0, 0.5, 0.75], ["Se", "8g", 0.2096, 0.2645, 0.6295]], "relaxed_in": "r²SCAN", "starting_structure": "a calculated one, made by putting other elements into a structure from the Materials Project or the Crystallography Open Database and relaxing it with the learned potential PET-OMat"}, "values": {"host_band_gap_eV": 1.97, "stable_charges": [0, -1, -2], "further_charges_may_be_stable": true, "transition_levels": [{"charges": "0/-1", "above_valence_band_eV": null, "below_conduction_band_eV": null}, {"charges": "-1/-2", "above_valence_band_eV": 1.09, "below_conduction_band_eV": 0.88}], "formation_energy_with_fermi_level_at_valence_band_top_eV": {"+1": 2.04, "0": null, "-1": 1.97, "-2": 3.06}, "formation_energy_with_fermi_level_in_mid_gap_eV": 0.98, "growth_for_these_energies": {"favours_the_defect": "most", "chemical_potentials_from_elements_at_0_K_eV": {"Zn": -1.7, "Si": -1.58}, "in_equilibrium_with": ["the phases into which the crystal would decompose, in its place", "elemental Se", "solid ZnSe from the Materials Project", "solid Ag₈SiSe₆ from Alexandria"]}, "opposite_growth": {"chemical_potentials_from_elements_at_0_K_eV": {"Zn": -1.16, "Si": -0.49}, "in_equilibrium_with": ["the phases into which the crystal would decompose, in its place", "elemental Ag", "solid SiSe₂ (structure by analogy)"], "adds_to_formation_energy_eV": 0.54}, "unpaired_electrons": {"0": 0, "-1": 1, "-2": 0}}, "ground_state": {"method": "r²SCAN", "program": "our DFT code", "energy_above_hull_meV_per_atom": 6, "magnetic_order": "none"}, "notes_on_the_results": {"notes": ["Aligned by the mean electrostatic potential, HSE06's valence-band top lies 0.38 eV below r²SCAN's, and its conduction-band bottom 0.21 eV above r²SCAN's, whose gap is 1.38 eV with the supercell's settings. Unless it is said below, a deep level stays put while those edges move, so its depth changes by that edge's shift.", "It isn't clear whether one of its orbitals shifts with a band edge from r²SCAN to HSE06, which leaves its donor level and its acceptor level unsettled.", "At a charge of −2, it has 4 Se at 2.42 Å, where Si had 4 Se at 2.29 Å. At a charge of −1, with one unpaired electron and 57% of the atoms' spin on five Se and three Ag, it has 4 Se at 2.41 to 2.44 Å, where Si had 4 Se at 2.29 Å. At a charge of 0, it has 4 Se at 2.40 to 2.43 Å, where Si had 4 Se at 2.29 Å.", "These energies put the crystal 6 meV per atom above its competing phases of other formulas, which is within the functional's error, so it is taken as level with them, which narrows the chemical potentials' range or fixes them.", "The following capture's numbers are only for information, and aren't settled, since its level may in truth be shallow. At a charge of −2 the defect can capture a hole from the valence-band top, which frees 1.09 eV. The atoms then move, by 1.7 amu^½ Å in mass-weighted distance, and give 0.09 eV to phonons, so the emission peaks at 1.00 eV. Of that relaxation, 0.06 eV is the correction for the cell's size, mostly for the ions' polarisation beyond it. The motion and its forces are only those within the cell. They relax too little within the cell for the phonons' energy to be told from noise, but by a classical estimate the band is 0.16 eV wide at half its height at 300 K. As it came, that energy is 24 meV, for a Huang–Rhys factor of 3.8, which is only for information. The two states' parabolas cross 2.7 eV up, which is the classical barrier to capture without light. Any error in HSE06's gap passes into these energies.", "These further numbers aren't settled. At a charge of −1 the search for a trapped hole found one that is bound by 0.94 eV, but only 18% of it lies on its leading atom. The distortion that traps the hole costs 0.21 eV, so that its light would peak at 0.82 eV.", "These numbers aren't settled, and are only for information. With the Fermi level at the valence-band top, the formation energy came out at 1.31 eV at a charge of 0. Counted from the valence-band top, the runs put the level (0/−1) at 0.66 eV.", "With the Fermi level at the valence-band top, the formation energy is 2.34 eV at a charge of +2. By these runs that charge is never stable, and in a larger cell the defect may not keep it.", "With the Fermi level less than 0.44 eV below the conduction-band bottom its energy is below zero, so it would form until it had pushed the Fermi level back.", "At a charge of +1, where it isn't stable, the last carriers may be the band's own, which only so small a cell holds near the defect. The depth of the level (−1/−2) is nearly all the valence-band top's move to HSE06's and the size correction, so it may in truth be shallow. Only the nearest neighbours are listed, so longer bonds may be left out."]}, "run_times": {"this_property": ["Our DFT code, r²SCAN single point (8 atoms, 4×4×4 k-mesh): 10 s on 4 vCPUs (AMD EPYC).", "Our DFT code, HSE06 single point with band energies (8 atoms, 75 k-points, bands at 2 k-points): 57 s on 16 vCPUs (AMD EPYC).", "Our DFT code, r²SCAN single point with band energies (8 atoms, 5×5×5 k-mesh, bands at 4 k-points): 11 s on 4 vCPUs (AMD EPYC).", "Our DFT code, r²SCAN DFPT Γ-point phonons, permittivity and Born charges with their ground state (8 atoms, 128 k-points, further k-points of its own for the field's response): 70 s on 16 vCPUs (AMD EPYC).", "pydefect, finite-size charge corrections, 25 runs: 1 to 2 s each on 4 vCPUs, summing to 46 s.", "Its runs, timed or not, include those on the perfect crystal, and any on an element, but not those behind its hull of competing phases."]}}